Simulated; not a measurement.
{"formula": "SrLa2P", "space_group": "R-3m", "property": "orbital make-up of the electronic states", "method": {"name": "r²SCAN+rVV10, with Löwdin's projections of the states", "program": "our DFT code", "known_error": "In our tests on 61 crystals, our DFT code and VASP agreed within 0.05 eV on a centre and 1 point on a share nine times in ten, but another choice of orbitals often changes a share by 10 to 60% of itself, and typically moves a centre by 0.1 eV, or by 0.3 for an early metal's d and 0.7 for a metal's p."}, "notes": ["Our DFT code projects the states on free atoms' orbitals, made orthogonal by Löwdin's method, and our own script averages over energy, so counts and shares are approximate."], "caution": "The crystal's structure or ground state is in some doubt; see the notes after the results.", "structure": {"cell": {"a": 4.168, "c": 31.509}, "sites": [["Sr", "3a", 0, 0, 0], ["La", "6c", 0, 0, 0.2192], ["P", "3b", 0, 0, 0.5]], "relaxed_in": "r²SCAN+rVV10", "starting_structure": "a calculated one from the Alexandria database"}, "values": {"filled_shells": null, "shares_at_the_fermi_level_percent": null}, "ground_state": {"method": "r²SCAN+rVV10", "program": "our DFT code", "energy_above_hull_meV_per_atom": 70, "magnetic_order": "antiferromagnetic"}, "notes_on_the_results": {"notes": ["A run for this analysis departs from the ground state's: the energy differs by over 25 meV per atom. So one of the two isn't converged, or they are in different states. For that reason its figures, which follow, don't count as the crystal's values. Filled states per atom, of the shells that this analysis covers, with their centre, and in brackets their mean energies around the 10% and the 90% mark: La 5d, 2.2 electrons at −1.62 eV (−5.41 to −0.13); La 4f, 0.1 electrons at −1.93 eV (−5.12 to −0.13); P 3p, 3.6 electrons at −2.74 eV (−3.35 to −2.19). Energies are from the Fermi level, and states are counted down to −12 eV, or −17 for La 5d and P 3p. A shell may have gaps between its marks, and a little weight in a distant band can pull either one far out. The d shell of La is wide enough to take in part of its neighbours' states, so its count can be too high. The f shell of La is empty in the free atom, so what is counted in it is mixed in from other states, and depends much on the projection.", "A run for this analysis departs from the ground state's: the energy differs by over 25 meV per atom. So one of the two isn't converged, or they are in different states. For that reason its figures, which follow, don't count as the crystal's values. States at the Fermi level, per eV and per atom of each element: Sr 4d 1.223, La 5d 1.234, La 4f 0.078 and P 3p 0.116. So the states there are 26% Sr 4d, 52% La 5d, 3% La 4f, 2% P 3p and 16% in other orbitals. The d shells of Sr and La are wide enough to take in part of their neighbours' states, so their shares can be too high. The f shell of La is empty in the free atom, so its share depends much on the projection. All the states, of both spins, per eV and atom: 1.181 at the Fermi level. Below it they average 1.157 over 0.3 eV and 0.693 over 1.5 eV, and above it 1.099 and 1.305. Within 1.5 eV of the Fermi level, and averaged over about 0.1 eV, that density is highest (1.93) at +0.70 eV. It is lowest (0.20) at the lower end of that range.", "The remaining notes are on the crystal's structure and ground state.", "Only some starts reach its moments, and DFT often gives such a metal moments that the real one lacks, so this one's may not be real."]}, "run_times": {"this_property": ["Our DFT code, r²SCAN+rVV10 single point with density of states, 8 runs (4 atoms, 18×18×18 k-mesh for the density of states, spin-polarised): from 3.0 min (10×10×10 k-mesh) to 14 min (15×15×15 k-mesh) on 16 vCPUs, summing to 51 min.", "Of these, the runs added for the analysis of the shells (methods run: r²SCAN+rVV10) used 8.0 vCPU-hours.", "Of these, the runs added for the analysis of the Fermi level (methods run: r²SCAN+rVV10) used 5.6 vCPU-hours.", "A calculation may also rest on runs that weren't added for it."]}}